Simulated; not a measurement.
{"formula": "Ca4Se3S", "space_group": "P2/c", "property": "refractive index and optical absorption", "method": {"name": "r²SCAN+rVV10 by independent particles, moved to HSE06's gap, without excitons, local fields, phonons or spin–orbit coupling", "program": "dft", "known_error": "In our tests on 54 crystals with direct gaps over 1.2 eV, it missed the refractive index measured below the gap by 3% on average, while Abbe numbers were about a quarter too high, and absorption near the edge was often only half the measured."}, "notes": ["The onsets share the error of HSE06's gap. In our tests on 150 semiconductors to which it gave 1 to 4 eV, HSE06 missed the measured gap by 0.3 eV on average, and was up to about 1 eV too narrow in ionic ones.", "The remaining notes are on the crystal's structure and ground state.", "The gap in r²SCAN+rVV10 is typically 20 to 30% too narrow, by our tests."], "caution": "Some of these results are doubtful; see the notes after them.", "values": {"refractive_index_at_long_wavelengths": 2.22, "electronic_permittivity": 4.94, "refractive_index_at_589_nm": 2.32, "birefringence_at_long_wavelengths": 0.0, "birefringence_at_589_nm": 0.0, "abbe_number": 16, "onset_of_direct_absorption_at_1_per_μm_eV": 3.92, "onset_above_band_gap_eV": 0.9, "onset_of_direct_absorption_at_10_per_μm_eV": 4.03, "direct_absorption_at_589_nm_per_μm": 0, "efficiency_of_an_ideal_solar_cell_0.5_μm_thick_by_direct_absorption_percent": 0.1}, "structure": {"cell": {"a": 7.165, "b": 8.275, "c": 7.164, "beta": 109.47}, "sites": [["Ca", "4g", 0.2518, 0.129, 0.0043], ["Ca", "4g", 0.2572, 0.3789, 0.4986], ["Se", "2e", 0, 0.1258, 0.25], ["Se", "2e", 0, 0.6243, 0.25], ["Se", "2f", 0.5, 0.8742, 0.25], ["S", "2f", 0.5, 0.3762, 0.25]], "relaxed_in": "r²SCAN+rVV10", "starting_structure": "a calculated one from the Alexandria database"}, "ground_state": {"method": "r²SCAN+rVV10", "program": "dft", "energy_above_hull_meV_per_atom": 6, "magnetic_order": "none"}, "notes_on_the_results": {"notes": ["Every transition is moved up by 0.54 eV, which makes the least direct gap 3.02 eV, as in HSE06. That is also its band gap.", "The transition across r²SCAN+rVV10's least direct gap, at Γ, is forbidden or nearly so: its Kane energy 2|p|²/m is under 0.01 eV. The first transition at that point whose mean Kane energy is 1 eV or more lies 0.91 eV higher.", "Direct absorption that is under 1 per μm, but can still matter in a thick piece, begins at the least direct gap of 3.02 eV.", "The polarisations' onsets lie close together: their spread, from where one reaches 1 per μm to where all do, is 0.02 eV.", "Up to 10 eV, the mean ε₂, smoothed by 0.1 eV, has a peak of 7.8 at 6.9 eV.", "Sunlight (AM1.5G) offers 1.8 mA/cm² above the band gap of 3.02 eV, of which a film 500 nm thick on a mirror, with no reflection at its front, absorbs 0.0. With only the radiative loss of a perfect absorber with that gap, a film's efficiency would be 0.1%.", "Spin–orbit coupling, which is left out, narrows the least direct gap by 0.12 eV, and may move the onsets by as much."]}, "run_times": {"this_property": ["HSE06 single point with band energies (16 atoms, 36 k-points, bands at 1 k-point): 26 s on 16 vCPUs (AMD EPYC).", "r²SCAN+rVV10 single point with independent-particle optics (16 atoms, 40 k-points, 207 bands, k·p interpolation between the k-points): 3.0 min on 4 vCPUs (AMD EPYC).", "r²SCAN+rVV10 single point with independent-particle optics (16 atoms, 40 k-points, 1 k-point for the optics, 69 empty bands): 52 s on 4 vCPUs (AMD EPYC).", "Together these used 23 vCPU-minutes."]}}